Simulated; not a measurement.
{"formula": "Ru4Rh3Pt2", "space_group": "C2/m", "property": "optical response and colour of a metal", "method": {"name": "r²SCAN", "program": "dft", "known_error": "In our tests on 21 metals, its reflectance near 633 nm missed the measured one by 4 percentage points in the median, but by 19 to 28 in copper, TiN and AuAl₂, and in an earlier test by 38 in VN."}, "notes": ["The spectrum is that of independent particles, without local fields or spin–orbit coupling. The free electrons' damping isn't calculated, but taken as 0.1 eV. The transitions between bands are smeared by 0.1 eV, and their lifetimes, which would smooth peaks and dips, are left out.", "A reflectance is a flat surface's at normal incidence, and the colour is that of its mirror reflection in daylight. They and ε are means over polarisations. The film is free-standing and has that mean ε, and the sunlight is AM1.5G. The sphere is far smaller than the wavelength, and a value for a range is a mean over photon energy.", "The lowest plasmon is taken as the first energy at which ε₁ rises through zero with an ε₂ under 2, or under 5 if that zero is sharp. The strongest peak of energy loss can lie far higher. Over 8 eV ε₁ often grazes zero, so the plasmon can be many eV wide, and another zero could have counted. Its energy hasn't been tested against measurement."], "structure": {"cell": {"a": 11.497, "b": 3.808, "c": 6.049, "beta": 108.55}, "sites": [["Ru", "4i", 0.1092, 0, 0.6746], ["Ru", "4i", 0.3311, 0, 0.0039], ["Rh", "2a", 0, 0, 0], ["Rh", "4i", 0.4502, 0, 0.6718], ["Pt", "4i", 0.2229, 0, 0.3305]], "relaxed_in": "r²SCAN", "starting_structure": "a calculated one from the Alexandria database"}, "values": {"unscreened_plasma_energy_of_free_electrons_eV": 6.07, "least_unscreened_plasma_energy_over_polarisations_eV": 5.95, "polarisation_of_plasmon_and_onset": "none, as they are those of the mean ε", "lowest_plasmon_eV": 9.3, "interband_onset_eV": null, "reflectance_percent": {"450 nm": 77, "550 nm": 79, "633 nm": 80, "650 nm": 80}, "permittivity_at_633_nm": {"ε1": -34, "ε2": 40}, "interband_ε2": {"0.5 eV": 239, "0.75 eV": 142, "1 eV": 98, "1.25 eV": 78, "1.5 eV": 62, "2 eV": 38, "3 eV": 18, "5 eV": 4.3}, "plasmonic_quality_−ε1/ε2_at_633_nm": 0.86, "colour_CIELAB": {"L*": 91, "a*": 0, "b*": 1, "C*": 2}, "sunlight_absorbed_by_an_opaque_piece_percent": 19, "daylight_through_a_10_nm_film_percent": 8, "width_of_hyperbolic_range_eV": 0.0, "absorption_of_a_small_sphere_in_water_um2_per_um3": {"400 to 700 nm": 5.9, "700 to 1350 nm": 1.5}, "mean_interband_ε2_from_800_to_2500_nm": 113}, "ground_state": {"method": "r²SCAN", "program": "dft", "energy_above_hull_meV_per_atom": 33, "magnetic_order": "none"}, "notes_on_the_results": {"notes": ["The free electrons' plasma energy is 6.07 eV (6.2 at 8° from c, 6.1 nearly perpendicular to the bc plane and 5.9 along b). With the transitions between bands, the lowest plasmon lies at 9.30 eV, where the mean ε₁ rises through zero and ε₂, with the free electrons' part, is 1.9.", "The mean ε₂ of the transitions between bands is already over 1 at 0.3 eV, the lowest energy that is looked at, so no onset is given. A clear window, in which it stays under 1 just above the plasmon, is looked for only where the plasmon lies under 5 eV.", "At 633 nm, depending on the polarisation, the reflectance runs from 79 to 81%, a contrast of 3 points by the unrounded values.", "The absorption of a small sphere of it in water has no strong, clear peak between 0.5 and 5 eV, but rises to 60 μm² per μm³ by 5 eV. The sphere's plasmon needs ε₁ near −3.5 and a small ε₂."]}, "run_times": {"this_property": ["r²SCAN single point with independent-particle optics (9 atoms, 525 k-points, 163 bands, k·p interpolation between the k-points): 3.7 min on 4 vCPUs (AMD EPYC)."]}}